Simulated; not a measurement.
{"guest": "Al", "face": "Ni(100)", "about": "Al in place of Ni, from the face inwards. That bears on whether it gathers at the face of a growing film of Ni, or is buried in it.", "method": "Plane-wave PAW DFT in VASP 6.6.1, with its usual datasets at 450 eV. rev-vdW-DF2 made the structures, from the proposals of the learned potential PET-MAD. RPBE, BEEF-vdW and r²SCAN+rVV10 are single points on those, with all lengths scaled to each one's own lattice. The face is an ideal one, in a small cell with no other defect, and energies are electronic unless they say otherwise. The slab is Ni63, 10.4 Å thick with its lowest 18 atoms held, in a cell of 0.55 nm² by 24 Å. Its k-mesh is 3×3 for structures and 5×5 for energies, which are extrapolated from a Gaussian smearing of 0.2 eV, and have a dipole correction. The slab is a ferromagnet in every run, and rev-vdW-DF2's nonlocal term has its form for spin. Against rev-vdW-DF2's, lengths are +1.8% in RPBE, +1.2% in BEEF-vdW, -0.6% in r²SCAN+rVV10. The guest is counted from solid Al, and the atom that it replaces from ferromagnetic solid Ni.", "search": "One Ni atom was replaced in each of 4 of its planes. At each site, PET-MAD relaxed 32 starts up to 1.5 Å off the site, and DFT the lowest one or two that stayed within 2.4 Å of it and left the other atoms on theirs. Any structure in which whole planes of the film had slid was set aside, even if lower, since these values are for the unfaulted film. The guest may be lower between the atoms, on top of the face, or where a neighbour has filled the site, none of which is sought here, and nor is any barrier.", "known_errors": ["Our check against measurements, mostly quoted ones, had only lone atoms in pure metals, with no halogen and only two on a lattice site. It added the interstitials' zero-point energies. For the deepest H's energy against the enthalpy of solution in the bulk, in 14 cases (H), rev-vdW-DF2 was off by a mean 0.11 eV (24% of their mean size), and by 21% in the changes between them, which met our mark. The first figure is 42% in RPBE, 52% in BEEF-vdW and 23% in r²SCAN+rVV10. For the face's state against the deepest, beside the enthalpy of segregation, in 15 cases (C, S, Si and H), rev-vdW-DF2 was off by a mean 0.29 eV (23% of their mean size), and by 56% in the changes between them, which missed our mark. The first figure is 25% in RPBE, 25% in BEEF-vdW and 30% in r²SCAN+rVV10. Those on a lattice site were off by 0.70 eV (50%) and 0.75 eV (79%), against measurements that we had marked beforehand as weak.", "In random samples, the differences between a case's states and tops moved by a mean 0.01 eV (1% of their mean size) and at most 0.10 eV, in 174 cases, with two more k-points each way in rev-vdW-DF2. Lone atoms' formation energies then moved by a mean 0.01 eV (1% of their mean size) and at most 0.14 eV, in 171 cases. The Bader charges' grid wasn't tested.", "Our DFT code, a second code with its own datasets, differed on the energies between states and tops by a mean 0.02 eV (1% of their mean size) and at most 0.14 eV, in 122 cases, and in r²SCAN+rVV10 by a mean 0.02 eV (1% of their mean size) and at most 0.15 eV, in 122 cases. It didn't repeat the formation energies.", "On lattice sites, a larger slab moved those differences in rev-vdW-DF2 by a mean 0.11 eV (13% of their mean size) and at most 0.53 eV, in 18 cases, and the formation energies by a mean 0.09 eV (5% of their mean size) and at most 0.59 eV, in 20 cases.", "Between the atoms, a larger slab moved those differences in rev-vdW-DF2 by a mean 0.08 eV (4% of their mean size) and at most 0.37 eV, in 9 cases, and the formation energies by a mean 0.05 eV (4% of their mean size) and at most 0.20 eV, in 9 cases.", "With three times the starts, on the same potential, 1 of 119 states and 1 of 15 tops were new or over 0.05 eV lower."], "sites": [{"site_under_the_outermost_atoms_Å": 0.0, "the_guest_lies": "in the site", "formation_energy_eV": {"rev-vdW-DF2": -1.76, "RPBE": -1.55, "BEEF-vdW": -1.56, "r²SCAN+rVV10": -1.73, "range": "0.21 eV, 13% of their mean size", "signs": "agree"}, "energy_over_that_at_5.2_Å_eV": {"rev-vdW-DF2": -0.16, "RPBE": -0.02, "BEEF-vdW": 0.0, "r²SCAN+rVV10": -0.25, "range": "0.25 eV, 233% of their mean size", "signs": "too near zero to tell"}, "in_rev-vdW-DF2": {"move_off_the_site_Å": 0.14, "height_over_the_clean_face's_outermost_atoms_Å": 0.14, "nearest_neighbours_Å": {"Ni": [2.48, 2.48, 2.48, 2.48, 2.53, 2.53, 2.53, 2.53]}, "bader_charge_e": 1.44, "largest_move_of_a_film_atom_Å": 0.01, "change_of_the_cell's_moment_μB": -2.1, "it_and_its_neighbours_Å": "Al 0.00 0.00 0.14; Ni -2.47 0.00 0.01; Ni 0.00 -2.48 0.01; Ni 0.00 2.48 0.01; Ni 2.48 0.00 0.01; Ni -1.23 -1.24 -1.69; Ni -1.23 1.24 -1.69; Ni 1.24 -1.24 -1.69; Ni 1.24 1.24 -1.69"}}, {"site_under_the_outermost_atoms_Å": 1.7, "the_guest_lies": "in the site", "formation_energy_eV": {"rev-vdW-DF2": -1.57, "RPBE": -1.5, "BEEF-vdW": -1.55, "r²SCAN+rVV10": -1.43, "range": "0.14 eV, 9% of their mean size", "signs": "agree"}, "energy_over_that_at_5.2_Å_eV": {"rev-vdW-DF2": 0.03, "RPBE": 0.02, "BEEF-vdW": 0.01, "r²SCAN+rVV10": 0.05, "range": "0.04 eV, of values near zero", "signs": "too near zero to tell"}, "in_rev-vdW-DF2": {"move_off_the_site_Å": 0.0, "height_over_the_clean_face's_outermost_atoms_Å": -1.69, "nearest_neighbours_Å": {"Ni": [2.46, 2.46, 2.46, 2.46, 2.47, 2.47, 2.47, 2.47, 2.49, 2.49, 2.49, 2.49]}, "bader_charge_e": 1.97, "largest_move_of_a_film_atom_Å": 0.04, "change_of_the_cell's_moment_μB": -2.5, "it_and_its_neighbours_Å": "Al 0.00 0.00 -1.69; Ni -1.24 -1.24 0.04; Ni 1.24 1.24 0.04; Ni 1.24 -1.24 0.04; Ni -1.24 1.24 0.04; Ni 0.00 -2.47 -1.68; Ni 2.47 0.00 -1.68; Ni 0.00 2.47 -1.68; Ni -2.47 0.00 -1.68; Ni 1.24 1.24 -3.45; Ni 1.24 -1.24 -3.45; Ni -1.24 1.24 -3.45; Ni -1.24 -1.24 -3.45"}}, {"site_under_the_outermost_atoms_Å": 3.4, "the_guest_lies": "in the site", "formation_energy_eV": {"rev-vdW-DF2": -1.57, "RPBE": -1.49, "BEEF-vdW": -1.53, "r²SCAN+rVV10": -1.43, "range": "0.14 eV, 9% of their mean size", "signs": "agree"}, "energy_over_that_at_5.2_Å_eV": {"rev-vdW-DF2": 0.03, "RPBE": 0.03, "BEEF-vdW": 0.04, "r²SCAN+rVV10": 0.05, "range": "0.02 eV, of values near zero", "signs": "too near zero to tell"}, "in_rev-vdW-DF2": {"move_off_the_site_Å": 0.02, "height_over_the_clean_face's_outermost_atoms_Å": -3.43, "nearest_neighbours_Å": {"Ni": [2.47, 2.47, 2.47, 2.47, 2.49, 2.49, 2.49, 2.49, 2.5, 2.5, 2.5, 2.5]}, "bader_charge_e": 1.93, "largest_move_of_a_film_atom_Å": 0.05, "change_of_the_cell's_moment_μB": -2.4, "it_and_its_neighbours_Å": "Al 0.00 0.00 -3.43; Ni 2.47 0.00 -3.43; Ni 0.00 -2.47 -3.43; Ni 0.00 2.47 -3.43; Ni -2.47 0.00 -3.43; Ni 1.24 -1.24 -5.19; Ni 1.24 1.24 -5.20; Ni -1.24 1.24 -5.20; Ni -1.24 -1.24 -5.19; Ni 1.24 1.24 -1.65; Ni 1.24 -1.24 -1.65; Ni -1.24 -1.24 -1.65; Ni -1.24 1.24 -1.65"}}, {"site_under_the_outermost_atoms_Å": 5.2, "the_guest_lies": "in the site", "formation_energy_eV": {"rev-vdW-DF2": -1.6, "RPBE": -1.52, "BEEF-vdW": -1.57, "r²SCAN+rVV10": -1.49, "range": "0.11 eV, 7% of their mean size", "signs": "agree"}, "in_rev-vdW-DF2": {"move_off_the_site_Å": 0.02, "height_over_the_clean_face's_outermost_atoms_Å": -5.18, "nearest_neighbours_Å": {"Ni": [2.47, 2.47, 2.47, 2.47, 2.49, 2.49, 2.49, 2.49, 2.49, 2.49, 2.49, 2.49]}, "bader_charge_e": 1.93, "largest_move_of_a_film_atom_Å": 0.04, "change_of_the_cell's_moment_μB": -2.4, "it_and_its_neighbours_Å": "Al 0.00 0.00 -5.18; Ni -2.47 0.00 -5.18; Ni 0.00 2.47 -5.18; Ni 0.00 -2.47 -5.18; Ni 2.47 0.00 -5.18; Ni -1.24 1.24 -3.42; Ni -1.24 -1.24 -3.42; Ni 1.24 1.24 -3.42; Ni 1.24 -1.24 -3.42; Ni -1.24 1.24 -6.95; Ni -1.24 -1.24 -6.95; Ni 1.24 1.24 -6.95; Ni 1.24 -1.24 -6.95"}}], "run_times": ["rev-vdW-DF2 single points on a crystal at several volumes in VASP, 2 runs (1 atoms): 356 to 364 s each on 16 vCPUs (AMD EPYC).", "RPBE single points on a crystal at several volumes in VASP, 2 runs (1 atoms): 19 to 41 s each on 16 vCPUs (AMD EPYC).", "BEEF-vdW single points on a crystal at several volumes in VASP, 2 runs (1 atoms): 347 to 380 s each on 16 vCPUs (AMD EPYC).", "r²SCAN+rVV10 single points on a crystal at several volumes in VASP, 2 runs (1 atoms): 100 to 106 s each on 16 vCPUs (AMD EPYC).", "a search with the learned potential PET-MAD, 5 runs (63 atoms): 44 to 71 s each on 16 vCPUs (AMD EPYC, Intel Xeon).", "rev-vdW-DF2 relaxation of a slab in VASP, with the learned potential PET-MAD choosing the steps, 6 runs (63 atoms): 2,208 to 3,686 s each on 16 vCPUs (AMD EPYC, Intel Xeon).", "rev-vdW-DF2 single point on a slab in VASP, with Bader's charges by critic2, 5 runs (63 atoms): 2,374 to 3,959 s each on 16 vCPUs (AMD EPYC).", "RPBE, BEEF-vdW and r²SCAN+rVV10 single points on a slab in VASP, 5 runs (63 atoms): 7,745 to 17,359 s each on 16 vCPUs (AMD EPYC, Intel Xeon)."]}